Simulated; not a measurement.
{"formula": "K3Zr(SO4)F5·H2O", "space_group": "P2_1/c", "property": "effective masses", "method": {"name": "r²SCAN without spin–orbit coupling or phonons, as the bare bands' conductivity masses, averaged over each edge's carriers at 300 K", "program": "The DFT code and BoltzTraP2 26.3.1"}, "notes": ["A carrier's mass is the harmonic mean over directions.", "The distance to the next band is the least at one k-point, among the states within 0.1 eV of the edge.", "A density-of-states mass gives the effective density of states at 300 K, and can lie under the conductivity mass where a band isn't parabolic.", "Values are capped at 50 mₑ. A heavier mass is only rough, and the interpolation's noise can make it far too light.", "The remaining notes are on the crystal's structure and ground state.", "The gap in r²SCAN is typically 20 to 30% too narrow, by our tests."], "caution": "Some of these results are doubtful; see the notes after them.", "values": {"electron_mass_mₑ": "over 50", "electron_masses_by_direction_mₑ": {"at 13° from the normal to the bc plane": 27, "along b": "over 50", "at 13° from c": "over 50"}, "electron_density_of_states_mass_mₑ": 20, "effective_density_of_conduction_states_at_300_K_per_cm3": 2.3e+21, "conduction_bottom_at": "Γ", "distance_to_the_next_conduction_band_eV": 0.0, "hole_mass_mₑ": "over 50", "hole_masses_by_direction_mₑ": {"at 7° from the normal to the ab plane": "over 50", "at 7° from a": "over 50", "along b": "over 50"}, "hole_density_of_states_mass_mₑ": 30, "effective_density_of_valence_states_at_300_K_per_cm3": 4.1e+21, "valence_top_at": "Γ", "distance_to_the_next_valence_band_eV": 0.0}, "structure": {"cell": {"a": 6.693, "b": 16.688, "c": 10.967, "beta": 127.46}, "sites": [["K", "4e", 0.065, 0.1182, 0.4693], ["K", "4e", 0.2932, 0.1626, 0.1848], ["K", "4e", 0.4158, 0.6167, 0.5451], ["Zr", "4e", 0.2249, 0.6938, 0.8011], ["H", "4e", 0.4035, 0.5515, 0.065], ["H", "4e", 0.5187, 0.0091, 0.6965], ["S", "4e", 0.0254, 0.039, 0.8291], ["O", "4e", 0.0398, 0.0923, 0.7237], ["O", "4e", 0.0453, 0.0428, 0.2285], ["O", "4e", 0.1842, 0.5793, 0.677], ["O", "4e", 0.2599, 0.0421, 0.9853], ["O", "4e", 0.366, 0.5212, 0.1245], ["F", "4e", 0.0993, 0.2221, 0.9034], ["F", "4e", 0.1145, 0.7398, 0.9227], ["F", "4e", 0.302, 0.6884, 0.3028], ["F", "4e", 0.4868, 0.6379, 0.0038], ["F", "4e", 0.4888, 0.192, 0.7172]], "relaxed_in": "r²SCAN", "starting_structure": "a measured one from the Crystallography Open Database"}, "ground_state": {"method": "r²SCAN", "program": "dft", "energy_above_hull_meV_per_atom": 2, "magnetic_order": "none"}, "notes_on_the_results": {"notes": ["Electrons, whose edge lies at Γ: 27.3 mₑ at 13° from the normal to the bc plane, 120 along b and 450 at 13° from c, with a harmonic mean of 64. Their density-of-states mass, with all bands and valleys, is 20.3 mₑ. At the edge's own wavevector, the next band lies 0.02 eV higher. Among the states within 0.1 eV of the edge, that vertical distance falls to zero.", "Holes, whose edge lies at Γ: 230 mₑ at 7° from the normal to the ab plane, 440 at 7° from a and 27000 along b, with a harmonic mean of 450. Their density-of-states mass, with all bands and valleys, is 29.8 mₑ. Two bands meet at the edge, to within 5 meV."], "on_the_method": {"known_error": "We have no test on bands as narrow as its electrons' and holes', whose masses depend strongly on the functional, and whose real carriers often hop as small polarons."}}, "run_times": {"this_property": ["r²SCAN single point with band energies, 4 runs (68 atoms, 12 k-points): from 28 s (bands at 24 k-points) to 3.1 min (bands at 320 k-points) on 16 vCPUs (AMD EPYC), summing to 7.0 min.", "BoltzTraP2, band interpolation and Boltzmann transport (68 atoms, 16 bands, 41 irreducible k-points): 3 s on 4 vCPUs (AMD EPYC).", "Together these used 1.9 vCPU-hours."]}}